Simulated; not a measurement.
{"formula": "Li4UO5", "space_group": "I4/m", "property": "point defect", "of": {"defect": "Li vacancy"}, "method": {"name": "r²SCAN supercell at one k-point, searched from several starting structures in PBEsol, corrected for its size, and set against HSE06's band edges", "program": "VASP 6.6.1, with our DFT code for the band edges and the permittivity, and pydefect 0.10.1 for the correction", "known_error": "This sort of defect wasn't checked systematically, but donors' levels deeper than 0.1 eV were 0.4 eV from measured ones on average, and anion vacancies' 0.6 eV, and localised holes were up to 0.8 eV too deep; formation energies were 0.5 eV off for Schottky and Frenkel pairs, nearly all in halides, and a like calculation of neutral oxygen vacancies was 0.8 eV off."}, "notes": ["Charges from +1 to −1 were calculated, in a supercell of 80 atoms whose images lie 9.5 Å apart. There, at one mean-value k-point, away from Γ, VASP relaxed eight defect structures with PBEsol, and then, with r²SCAN, the best at each charge that the defect held. A relaxation stops, often at its first step in the second functional, once it is predicted to gain under 4 meV more in the first or 8 meV in the second, and that gain is counted. One that runs out of steps may have up to 50 meV left. The size correction (after Kumagai and Oba) uses a static permittivity of 13 to 22 by axis.", "The remaining notes are on the crystal's structure and ground state.", "Where empty 5f levels set the gap, that in r²SCAN can be far narrower than a hybrid functional's, and we haven't tested it against measurement.", "With spin–orbit coupling a gap in r²SCAN is usually too narrow, so it needn't be nearer the real one than the gap without."], "caution": "Some of these results are doubtful; see the notes after them.", "structure": {"cell": {"a": 6.689, "c": 4.44}, "sites": [["Li", "8h", 0.1854, 0.4191, 0], ["U", "2a", 0, 0, 0], ["O", "2b", 0, 0, 0.5], ["O", "8h", 0.0868, 0.7112, 0]], "relaxed_in": "r²SCAN", "starting_structure": "a calculated one from the Materials Project"}, "values": {"host_band_gap_eV": 4.03, "stable_charges": [0, -1], "further_charges_may_be_stable": true, "transition_levels": [{"charges": "0/-1", "above_valence_band_eV": 0.85, "below_conduction_band_eV": 3.19, "kind": "hole localised at the defect"}], "formation_energy_with_fermi_level_at_valence_band_top_eV": {"+1": 2.47, "0": 2.03, "-1": 2.87}, "formation_energy_with_fermi_level_in_mid_gap_eV": 0.85, "growth_for_these_energies": {"favours_the_defect": "most", "chemical_potentials_from_elements_at_0_K_eV": {"Li": -2.79}, "in_equilibrium_with": ["O₂ gas at 1000 K and 1 bar", "solid Li₂UO₄ from the Materials Project"]}, "opposite_growth": {"chemical_potentials_from_elements_at_0_K_eV": {"Li": -1.67}, "in_equilibrium_with": ["solid Li₆UO₆ from the Materials Project", "solid Li₃UO₄ from the Materials Project"], "adds_to_formation_energy_eV": 1.12}, "unpaired_electrons": {"0": 1, "-1": 0}}, "ground_state": {"method": "r²SCAN", "program": "our DFT code", "energy_above_hull_meV_per_atom": 0, "magnetic_order": "none"}, "notes_on_the_results": {"notes": ["Aligned by the mean electrostatic potential, HSE06's valence-band top lies 0.79 eV below r²SCAN's, and its conduction-band bottom 0.89 eV above r²SCAN's, whose gap is 2.36 eV with the supercell's settings. These values leave out spin–orbit coupling, which narrows the ground state's gap by 0.42 eV. Unless it is said below, a deep level stays put while those edges move, so its depth changes by that edge's shift.", "At the level (0/−1) the hole is localised on and around one U (one with 6 O neighbours). Its energy is taken from the orbital that it empties, in the distorted cell with that orbital filled, since r²SCAN would spread it out, and moves with the valence-band top from r²SCAN to HSE06. In our tests holes that spread this far over their neighbours came out 0.2 to 0.3 eV too deep in a cell of the usual size. It isn't known whether the defect can turn positive, since no starting structure put a second hole into the first one's distortion.", "At a charge of −1, its 6 nearest O (at first 2.02 to 2.33 Å away) move about 0.1 Å outwards. At a charge of 0 the defect has the localised hole. 32% of its orbital is on one U, with 50% in all on four O nearby. The U's 6 bonds to O, of 1.99 to 2.23 Å, shorten by 0.04 Å. Farther out, two Li at 4.02 to 4.13 Å move most, by 0.11 Å outwards.", "At a charge of +1 it or the atoms near it can rearrange, but the best such structure that was found misses being stable by 0.44 eV where it comes nearest: one O atom nearby moves 1.0 Å towards the site, and then has 1 O at 1.47 Å, while one other O atom moves 0.7 Å towards the site.", "The following capture's numbers are only for information, and aren't settled, since the carrier is loosely trapped, and in GaN such a one's emission came out 0.8 eV too low. At a charge of 0 the defect can capture an electron from the conduction-band bottom, which frees 3.19 eV. The atoms then move, by 0.9 amu^½ Å in mass-weighted distance, and give 0.72 eV to phonons, so the emission peaks at 2.47 eV. Of that relaxation, 0.36 eV is the correction for the cell's size, mostly for the ions' polarisation beyond it. The motion and its forces are only those within the cell. By the forces that set off that motion, the phonons' mean energy is 83 meV, and so the Huang–Rhys factor is 8.7. That makes the band 0.58 eV wide at half its height in the cold, and 0.60 eV at 300 K. The two states' parabolas cross 2.1 eV up, which is the classical barrier to capture without light. Any error in HSE06's gap passes into these energies.", "Much of the conduction-band bottom lies on U, whose 5f levels r²SCAN misplaces, so the defect's levels are less sure than usual.", "By this method a hole also traps itself in the perfect crystal, by 0.39 eV, so no more than the rest of its depth binds it to the defect.", "O₂ is taken as no richer than at 1000 K and 1 bar, and all else is at 0 K. With the Fermi level less than 1.16 eV below the conduction-band bottom its energy is below zero, so it would form until it had pushed the Fermi level back.", "Only the nearest neighbours are listed, so longer bonds may be left out. HSE06 often makes so wide a gap too narrow, by a few tenths of an eV or, in the widest, by over 2 eV, so levels may lie further from one edge or both than is given, and one just inside the true gap may be missed. The edges' error also passes into the formation energies of charged states, and of those with a shallow or localised carrier.", "The remaining notes are on the crystal's structure and ground state.", "Learned potentials relaxed some other structures of this formula and put them higher, and DFT didn't calculate them, so one may still be lower."]}, "run_times": {"this_property": ["Our DFT code, r²SCAN single point (10 atoms, 96 k-points): 4 s on 4 vCPUs (AMD EPYC).", "Our DFT code, HSE06 single point with band energies (10 atoms, 5×5×5 k-mesh, bands at 5 k-points): 42 s on 16 vCPUs (AMD EPYC).", "Our DFT code, r²SCAN single point with band energies (10 atoms, 7×7×7 k-mesh, bands at 4 k-points): 9 s on 4 vCPUs (AMD EPYC).", "Our DFT code, r²SCAN DFPT Γ-point phonons, permittivity and Born charges with their ground state (10 atoms, 160 k-points, 640-point k-mesh for the field's response in a reduced basis, 1,024-point k-mesh for the sum of the electric susceptibility): 1.9 min on 16 vCPUs (AMD EPYC).", "pydefect, finite-size charge corrections, 14 runs: 2 to 6 s each on 4 vCPUs, summing to 46 s.", "Its runs, timed or not, include those on the perfect crystal, and any on an element, but not those behind its hull of competing phases."]}}